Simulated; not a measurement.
{"formula": "DyCuGe", "space_group": "P6_3mc", "property": "sound speeds, the Debye temperature, and rough estimates of the thermal conductivity", "method": {"name": "Christoffel's equation for sound, starting from the crystal as relaxed in revPBE+D3", "program": "dft", "run_in": "revPBE+D3", "by_quantity": ["Debye temperature, longitudinal speed of sound, transverse speed of sound: revPBE+D3, from the elastic constants"], "in_general": "The elastic constants, from strained cells in the ground state's own method, give the speeds and the Debye temperature. Cahill's model gives the conductivity of a glass, and Slack's formula a rough one for the crystal, with no scattering calculated and the anharmonicity guessed from Poisson's ratio. In our test on 51 measured crystals, with r²SCAN's elastic constants, Slack's was typically off by a factor of 2.6, either way. The ground state's own program gives the stresses. Our own scripts fit the elastic constants to them, and apply the published formulas.", "caveats": ["Our PAW files hold the 4f electrons of Dy in the core, as those of a trivalent ion, so its 4f moments and levels are left out unless a method treats that shell by name."]}, "structure": {"cell": {"a": 4.216, "c": 6.963}, "sites": [["Dy", "2a", 0, 0, 0], ["Cu", "2b", "1/3", "2/3", 0.212], ["Ge", "2b", "1/3", "2/3", 0.7764]], "relaxed_in": "revPBE+D3", "starting_structure": "a calculated one from the Materials Project"}, "values": {"longitudinal_sound_speed_of_a_polycrystal_in_km/s": 4.62, "shear_sound_speed_of_a_polycrystal_in_km/s": 2.77, "Debye_mean_of_the_sound_speeds_in_km/s": 3.05, "highest_sound_speed_in_any_direction_in_km/s": 4.87, "lowest_sound_speed_in_any_direction_in_km/s": 2.33, "acoustic_impedance_of_a_polycrystal_in_MRayl": 42.8, "Debye_temperature_from_the_elastic_constants_in_K": 347, "least_lattice_thermal_conductivity_at_300_K_by_Cahill's_model_in_W/(m_K)": 0.76, "lattice_thermal_conductivity_at_300_K_by_Slack's_formula_in_W/(m_K)": null}, "notes_on_the_results": {"notes": ["Sound, from the elastic constants by the DFT code's revPBE+D3: in a polycrystal 4.62 km/s lengthwise and 2.77 in shear, from a bulk modulus of 103 GPa, a shear modulus of 71.1 GPa and a density of 9.25 g/cm³. Its acoustic impedance is 42.8 MRayl.", "The three waves' speeds in km/s are 4.81, 3.09 and 2.78 along a; 3.75, 3.09 and 3.09 along c. Over all directions they range from 2.33 to 4.87.", "Debye temperature: 347 K, from a mean speed of 3.05 km/s, which is over the single crystal's directions and weights the slowest waves most.", "Cahill's model gives 0.76 W/(m K) at 300 K for the conductivity that its lattice would have as a glass, which is roughly the least that it could have.", "In revPBE+D3 it is a metal, whose electrons carry and scatter heat, so Slack's estimate is left out."]}, "run_times": {"this_calculation": ["revPBE+D3 relaxation in a fixed cell for the elastic constants, 4 runs (6 atoms, 2,560 k-points): from 20 s (5 steps) to 5.0 min (6 steps) on 16 vCPUs, summing to 7.7 min."]}}